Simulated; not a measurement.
{"series": "Grain boundaries in Pt (fcc): the misorientation of the (114) twin, on other planes through [1-10]", "what_changes": "the plane's inclination to (114)", "about": "These values are gathered from the members' own records, and the series may have further members that aren't given here. A pair of members is compared in the methods that have both. The methods disagree on it if two put it in opposite orders, each by more than any stated margin, and it's otherwise too close to tell if one is within that margin. Signs are counted likewise. A percentage is null where the mean size is within the margin. Agreement between methods doesn't show that they're right.", "quantities": [{"quantity": "the boundary's energy, in J/m²", "methods_and_checks": ["DFT at 0 K in the DFT code, on the lowest form that a search with potentials found, but for any that was set aside. The parted faces keep the boundary's repeat, with no larger reconstruction, and may keep part of the boundary. This sort missed its lab check, of clean boundaries in metals. The median of three of our higher-energy boundaries stood for a polycrystal. The energies were measured hot, and ours are at 0 K. Works of separation are unchecked."], "members": [{"member": "0.0°, Σ9 (114)[1-10] symmetric tilt boundary"}, {"member": "35.3°, Σ9 (111)/(-1-15)[1-10] asymmetric tilt boundary"}, {"member": "64.8°, Σ9 (771)/(-5-57)[1-10] asymmetric tilt boundary"}, {"member": "90.0°, Σ9 (221)[1-10] symmetric tilt boundary"}]}, {"quantity": "the work of separation, in J/m²", "methods_and_checks": ["DFT at 0 K in the DFT code, on the lowest form that a search with potentials found, but for any that was set aside. The parted faces keep the boundary's repeat, with no larger reconstruction, and may keep part of the boundary. This sort missed its lab check, of clean boundaries in metals. The median of three of our higher-energy boundaries stood for a polycrystal. The energies were measured hot, and ours are at 0 K. Works of separation are unchecked."], "members": [{"member": "0.0°, Σ9 (114)[1-10] symmetric tilt boundary"}, {"member": "35.3°, Σ9 (111)/(-1-15)[1-10] asymmetric tilt boundary"}, {"member": "64.8°, Σ9 (771)/(-5-57)[1-10] asymmetric tilt boundary"}, {"member": "90.0°, Σ9 (221)[1-10] symmetric tilt boundary"}]}, {"quantity": "the excess volume, in Å³/Å²", "methods_and_checks": ["DFT at 0 K in the DFT code, on the lowest form that a search with potentials found, but for any that was set aside. The parted faces keep the boundary's repeat, with no larger reconstruction, and may keep part of the boundary. This sort missed its lab check, of clean boundaries in metals. The median of three of our higher-energy boundaries stood for a polycrystal. The energies were measured hot, and ours are at 0 K. Works of separation are unchecked."], "members": [{"member": "0.0°, Σ9 (114)[1-10] symmetric tilt boundary"}, {"member": "35.3°, Σ9 (111)/(-1-15)[1-10] asymmetric tilt boundary"}, {"member": "64.8°, Σ9 (771)/(-5-57)[1-10] asymmetric tilt boundary"}, {"member": "90.0°, Σ9 (221)[1-10] symmetric tilt boundary"}]}]}